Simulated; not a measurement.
{"step": "Mo(NH2)(CO)3* → Mo(NH)(CO)3* + H*", "face": "β-Mo₂N(001)", "about": "Part of a network of reactions for the thermal atomic layer deposition of Mo2N on itself. The slab was cut from the crystal at rev-vdW-DF2's lattice (a = 4.244, c = 7.987 Å), and is 10.3 Å thick, with its lowest 67% of atoms held and Mo and N outermost. In rev-vdW-DF2 it had the lowest surface energy of 12 endings with the film's own formula, of 8 low-index faces that aren't polar, each in its smallest cell. In rev-vdW-DF2's tests of this slab with Cl, CO and an adatom, a finer k-mesh than the energies' moved an energy of adsorption by up to 0.03 eV (1.3%), a wider cell (where the site was the same) by 0.01 eV (0.4%), and more held layers by 0.01 eV (0.6%), where the percentages are of those energies' mean size. In rev-vdW-DF2 3.5% of the bulk crystal's phonon modes are imaginary, down to 125i cm⁻¹, so it may distort, though this slab didn't. By that functional's static energies this ending would take up more N wherever the film is stable, so a lone fragment here binds to a face that would probably be partly covered. Vibrations are taken on a rigid slab, so by the reduced mass the stretch of a bond to one of its N, other than H's, can be a quarter or more too low. The film is taken to be this form of the crystal, though it may grow in another, or be amorphous.", "method": "Plane-wave PAW DFT in our DFT code. rev-vdW-DF2 made the structures and vibrations, from starts that learned potentials proposed, and r²SCAN+rVV10, optB88-vdW and RPBE are single points on those structures. optB88-vdW is close kin to rev-vdW-DF2, so their agreement shows little, and RPBE has no dispersion, so it binds large fragments too weakly. A star marks what is adsorbed. Each fragment is alone in its cell on a clean face, where a film that grows is crowded and rough. Energies are electronic, with no zero-point energy unless they say so. The slab is Mo72N36, with its lowest 72 atoms held, in a cell of 1.08 nm² by 27.5 Å, with a dipole correction. Its k-mesh is 2×2 shifted for structures and 3×3 shifted for energies, which are extrapolated from a Gaussian smearing of 0.2 eV. Each energy had a search for lower electronic states. rev-vdW-DF2's also tested for a magnet, and the other methods have spin only where it found one. Wavenumbers are with the slab held still, so by the reduced mass the stretch of a bond to one of its atoms is too low, by up to about half where that atom is much the lighter. Reactants and products are each at their lowest found, and apart, from runs that aren't among those timed here. Atoms count as bonded within 1.22 times the sum of their covalent radii plus 0.1 Å, and hollows of different stacking aren't told apart.", "search": "The learned potential PET-MAD began 18 scans and 40 guesses with the bonds half made, and refined the lowest, which it also tried at 24 other places. Another learned potential climbed from 32 copies of the lowest tops. DFT tried 3 of the lowest paths, and a lower one may exist. Moves between sites and conformers are taken to be faster than the step. One calculator jumped between all these structures, which is the likely cause of any warning on its trajectory's energy.", "known_errors": ["Against 15 barriers of small molecules on Ru, Rh, Ir and NiAl, derived from measurements (three are those of functionals that match molecular beams, one of them RPBE), the mean absolute error was 0.41 eV (46% of the mean size) in rev-vdW-DF2, 0.50 (55%) in r²SCAN+rVV10, 0.35 (39%) in optB88-vdW and 0.16 (18%) in RPBE. On average rev-vdW-DF2 put the 7 from the gas 0.56 eV (77%) too low, the 5 splittings on the surface 0.29 eV (31%) too low and the 3 recombinations 0.28 eV (22%) too high. In rev-vdW-DF2, 29 differences between them of over 0.2 eV (0.87 on average) were 58% off, and 86% had the right sign. So rev-vdW-DF2 missed our pass mark (0.2 eV and 25%, with differences under 50% off and 85% right in sign). RPBE met it. Trends between faces are barely tested. No measured case had a halogen, a precursor or a large ligand, or was on Mo or a silicide.", "In all 26 whole reactions that were checked against tabulated enthalpies (of metal halides, carbonyls and RuO₄), all four methods put the way from the gaseous precursor to the film too far uphill, by a mean 1.6 to 1.9 eV a molecule (47% to 57% of the mean size). Their spread doesn't show this error, and how it's shared among the steps is unknown.", "A random 162 steps were searched again on PET-MAD alone, about three times as hard and from another seed. In rev-vdW-DF2 its top was over 0.1 eV lower (about 14% of a typical barrier) in 24, and that much higher in 11. Only 10 of the lower ones were converged saddles that lead to the products, and those were at most 0.5 eV lower.", "As a test of the program alone, VASP made r²SCAN+rVV10 single points on the same structures for 1099 steps of smaller fragments without spin. Its barriers differed from our DFT code's by a mean 0.004 eV (0.6% of their mean size), and by at most 0.03."], "outcome": "The top is a saddle that was converged on DFT's forces, with a negative curvature along its mode. DFT relaxations from its two sides gave the structures before and after it. Those could stop at 0.05 eV/Å, so either may be a shelf and no true minimum.", "top_above_the_reactants_eV": {"rev-vdW-DF2": 1.13, "r²SCAN+rVV10": 1.15, "optB88-vdW": 1.2, "RPBE": 1.21, "range": "0.08 eV, 7% of their mean size (0.07 eV without RPBE)"}, "reaction_energy_eV": {"rev-vdW-DF2": -0.12, "r²SCAN+rVV10": -0.14, "optB88-vdW": -0.08, "RPBE": -0.02, "range": "0.12 eV, of values near zero (0.06 eV without RPBE)", "signs": "too near zero to tell"}, "rates": {"about": "By transition-state theory, at kT/h over the highest in free energy of the top and the two sides, with no tunnelling, diffusion or count of equivalent paths. Where two fragments meet, a constant is per site, and is to be multiplied by both coverages. The adsorbate's atoms vibrate harmonically on a rigid slab, with imaginary modes and those under 50 cm⁻¹ raised to that, which understates the entropy of what is loosely bound.", "°C": [200, 300, 400], "forward": {"rev-vdW-DF2_zero_point_change_to_the_top_eV": -0.18, "rev-vdW-DF2_prefactor_over_the_top_at_300_°C_per_s": "1.0e+13", "log10_rate_constant_per_s": {"rev-vdW-DF2": [2.8, 4.6, 5.9], "r²SCAN+rVV10": [2.6, 4.5, 5.8], "optB88-vdW": [2.1, 4.1, 5.4], "RPBE": [2.0, 4.0, 5.4], "range": [0.8, 0.6, 0.5], "range_without_RPBE": [0.7, 0.5, 0.5]}}, "backward": {"rev-vdW-DF2_zero_point_change_to_the_top_eV": -0.02, "rev-vdW-DF2_prefactor_over_the_top_at_300_°C_per_s": "1.0e+13", "log10_rate_constant_per_s": {"rev-vdW-DF2": [-0.2, 2.1, 3.8], "r²SCAN+rVV10": [-0.6, 1.8, 3.5], "optB88-vdW": [-0.4, 2.0, 3.6], "RPBE": [0.0, 2.4, 4.0], "range": [0.6, 0.6, 0.5], "range_without_RPBE": [0.4, 0.3, 0.3]}}}, "in_rev-vdW-DF2": {"apart": {"Mo(NH2)(CO)3*": "Mo to 4 Mo and 1 N; C to 2 Mo (×2); O to 2 Mo (×2); N to 1 Mo", "Mo(NH)(CO)3*": "Mo to 4 Mo and 1 N; C to 1 Mo; O to 1 Mo; C to 2 Mo; O to 2 Mo; N to 2 Mo", "H*": "H to 4 Mo"}, "along_the_path": {"before": {"eV_against_the_top_on_the_structures_mesh": -1.01, "parting_N8–H9_Å": 1.03, "bonded": "Mo to 4 Mo and 1 N; C to 2 Mo; O to 2 Mo; C to 1 Mo; O to 1 Mo; N to 1 Mo"}, "top": {"eV_against_the_top_on_the_structures_mesh": 0.0, "parting_N8–H9_Å": 1.34, "bonded": "Mo to 4 Mo and 1 N; C to 2 Mo; O to 2 Mo; C to 1 Mo; O to 1 Mo; N to 2 Mo; H to 1 Mo"}, "after": {"eV_against_the_top_on_the_structures_mesh": -0.77, "parting_N8–H9_Å": 2.23, "bonded": "Mo to 4 Mo and 1 N; C to 2 Mo; O to 2 Mo; C to 1 Mo; O to 1 Mo; N to 2 Mo; H to 3 Mo"}}, "at_the_top": {"bonds_to_the_slab_Å": {"Mo1–N(s)": [2.15], "Mo1–Mo(s)": [2.63, 2.83, 3.15, 3.41], "C2–Mo(s)": [2.11, 2.23], "O3–Mo(s)": [2.19, 2.29], "C6–Mo(s)": [2.56], "O7–Mo(s)": [2.22], "N8–Mo(s)": [2.19, 2.26], "H9–Mo(s)": [1.97]}, "own_bonds_Å": {"Mo1–C2": 2.19, "C2–O3": 1.36, "Mo1–C4": 2.02, "C4–O5": 1.16, "Mo1–C6": 1.91, "C6–O7": 1.23, "Mo1–N8": 2.25, "N8–H9": 1.34}, "bader_charge_e": -1.91, "bader_charges_e": {"Mo1": 1.29, "C2": -0.17, "O3": -1.09, "C4": 0.77, "O5": -1.1, "C6": 0.38, "O7": -1.19, "N8": -1.22}, "work_function_eV": {"clean": 4.15, "with_it": 4.82}, "d_band_centre_of_the_bonded_atoms_when_clean_eV": -0.31, "largest_move_of_a_slab_atom_Å": 0.36, "wavenumbers_cm-1": "1110i 43 50 104 131 154 188 238 261 276 301 332 365 390 396 425 438 441 468 482 522 544 550 738 861 1012 1312 1507 1949 3354", "structure_Å": "Mo1 0.00 0.00 1.68; C2 2.00 0.61 1.06; O3 3.34 0.56 1.30; C4 0.27 -0.21 3.67; O5 0.45 -0.38 4.80; C6 0.23 -1.89 1.66; O7 0.44 -3.10 1.73; N8 -2.12 0.72 1.40; H9 -3.22 0.28 0.78; H10 -2.66 0.89 2.26; Mo(s) -1.86 2.05 -0.31; Mo(s) 1.27 -0.87 -0.44; N(s) -0.31 0.61 -0.36; Mo(s) -1.95 -0.91 -0.16; Mo(s) 1.32 2.12 -0.24; Mo(s) 4.14 2.03 -0.26; Mo(s) 4.11 -0.79 -0.24; Mo(s) 1.12 -3.87 -0.25"}}, "run_times": ["a search for a fragment's poses with the learned potential PET-MAD (118 atoms): 2,553 s on 16 vCPUs (Intel Xeon).", "a search for a step's saddles with the learned potential PET-MAD (118 atoms): 1,896 s on 16 vCPUs (Intel Xeon).", "rev-vdW-DF2 search for a saddle and its ends in our DFT code, with the learned potential PET-MAD choosing the steps (118 atoms): 3,128 s on 16 vCPUs (AMD EPYC).", "rev-vdW-DF2 relaxation of a slab in our DFT code (108 atoms): 56 s on 16 vCPUs (AMD EPYC).", "rev-vdW-DF2 single point on a slab in our DFT code, with a search for lower electronic states, 3 runs (108 to 118 atoms): 31 to 1,487 s each on 16 vCPUs (AMD EPYC, Intel Xeon).", "r²SCAN+rVV10 single point on a slab in our DFT code, with a search for lower electronic states, 2 runs (108 to 118 atoms): 227 to 807 s each on 16 vCPUs (AMD EPYC, Intel Xeon).", "optB88-vdW single point on a slab in our DFT code, with a search for lower electronic states, 2 runs (108 to 118 atoms): 95 to 183 s each on 16 vCPUs (Intel Xeon).", "RPBE single point on a slab in our DFT code, with a search for lower electronic states, 2 runs (108 to 118 atoms): 113 to 122 s each on 16 vCPUs (Intel Xeon).", "searches for saddles and their ends with a learned potential, and not DFT (118 atoms): 21 s on one shared H100.", "rev-vdW-DF2 force constants of an adsorbate by finite differences in our DFT code, 2 runs (118 atoms): 1,752 to 2,123 s each on 16 vCPUs (Intel Xeon)."]}